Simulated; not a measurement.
{"formula": "K2NpS4", "space_group": "I4/mmm", "property": "Bader charges", "method": {"name": "r²SCAN+rVV10, with Bader's analysis of the density", "program": "our DFT code", "known_error": "In our tests on over 100 crystals, our DFT code's and VASP's mean charges of an element differed by 0.01 e in the median, and by about 0.3 e at most, in perchlorates, where our DFT code's match a calculation with all the electrons."}, "notes": ["A Bader charge is not an oxidation state: in a salt it's usually smaller, and in an alloy it also counts how the atoms share the space.", "Our own script averages the atoms' charges, and gives any maximum of the density on a bond between two like atoms of a non-metal or metalloid to those atoms.", "The values leave out spin–orbit coupling.", "The remaining notes are on the crystal's structure and ground state.", "A partly filled 5f shell has several states in r²SCAN, and a calculation can end in one that is up to 0.1 eV per atom above the lowest, with another gap and another ranking of the magnetic orders.", "The ground state's moments on neptunium are the spins alone, without the orbital moments that spin–orbit coupling brings. The real moments on neptunium, and their order, may be quite different, or they may vanish.", "r²SCAN puts the filled 5f levels of neptunium too high and the empty ones too low, so the real gap may be much wider than r²SCAN's.", "The ground state's two gaps alone don't show whether spin–orbit coupling has inverted the bands.", "With spin–orbit coupling a gap in r²SCAN+rVV10 is usually too narrow, unless the bands are inverted, so it needn't be nearer the real one than the gap without.", "r²SCAN+rVV10 can choose the wrong magnetic order, or give one to a crystal that really has none."], "structure": {"cell": {"a": 5.104, "c": 15.663}, "sites": [["K", "4e", 0, 0, 0.3576], ["Np", "2a", 0, 0, 0], ["S", "4c", 0, 0.5, 0], ["S", "4e", 0, 0, 0.1552]], "relaxed_in": "r²SCAN+rVV10", "starting_structure": "a calculated one from the Alexandria database"}, "values": {"mean_charges_e": {"K": 0.85, "Np": 1.97, "S": -0.92}, "mean_basin_volumes_Å3": {"K": 22.6, "Np": 16.9, "S": 34.6}}, "ground_state": {"method": "r²SCAN+rVV10", "program": "our DFT code", "energy_above_hull_meV_per_atom": 169, "magnetic_order": "antiferromagnetic"}, "run_times": {"this_property": ["Our DFT code, r²SCAN+rVV10 single point with Bader charges (14 atoms, 256 k-points, spin-polarised): 46 s on 16 vCPUs (Intel Xeon)."]}}